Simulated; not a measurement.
{"formula": "ZrTeSe", "space_group": "P3m1", "property": "one free layer's structure and bands, and the energy to peel it off the crystal", "method": {"name": "r²SCAN+rVV10, with HSE06 for the gap that is marked so", "program": "dft", "known_error": "In our tests its exfoliation energies lay within the wide scatter of measurements for three crystals and 35% under the one measurement for a fourth, the gaps of 11 monolayers were on average a fifth narrower than tunnelling spectra give on a substrate (which itself narrows them), and the ionisation energies of three dichalcogenides were within 0.15 eV of the usual values on a substrate, so that with the narrow gaps their affinities came out 0.4 to 0.6 eV too large, while wide-gap BN's ionisation energy was 1.5 eV too small. Those tests were all without HSE06."}, "notes": ["The layer is polar, so its ionisation energies and affinities are for its lower face and then its upper one, by the heights in its structure.", "The layer's other figures leave out spin–orbit coupling.", "The shortest contact between the crystal's layers is Te–Se.", "The layer was relaxed with about 14 Å of vacuum between its images, keeping its symmetry, and wasn't tested for distortions or unstable vibrations. Its cell is converged to about 0.3% by its stress, with any steps made between relaxations in fixed cells.", "The space group and the ground state are the bulk crystal's, as are the sizes of the errors in the later notes, though their warnings about the method hold for the layer too."], "caution": "Some of these results are doubtful; see the notes after them.", "values": {"exfoliation_energy_meV_per_Å2": 19.5, "exfoliation_energy_meV_per_atom": 85, "layer_band_gap_eV": 0.13, "layer_gap_is_direct": false, "layer_least_direct_gap_eV": 0.67, "layer_valence_top_at": "Γ", "layer_conduction_bottom_at": "M", "layer_band_gap_hse06_eV": 0.38, "layer_band_gap_with_spin_orbit_eV": 0.0, "layer_ionisation_energy_eV": [5.02, 5.07], "layer_electron_affinity_eV": [4.9, 4.94], "layer_step_in_vacuum_level_eV": 0.04, "layer_magnetic_order": "none", "layer_thickness_between_outermost_nuclei_Å": 3.31, "layer_strain_when_freed_percent": 0.2, "layer_spacing_in_the_crystal_Å": 6.49, "shortest_contact_between_layers_Å": 3.88}, "structure": {"free_layer": {"layer_group_in_its_standard_setting": "p3m1", "cell": {"a": 3.9, "b": 3.9, "gamma": 120.0}, "columns": ["element", "x", "y", "height_Å"], "atoms": [["Zr", 0.0, 0.0, -0.197], ["Te", 0.6667, 0.3333, 1.657], ["Se", 0.3333, 0.6667, -1.657]], "relaxed_in": "r²SCAN+rVV10"}, "bulk_crystal": {"cell": {"a": 3.892, "c": 6.49}, "sites": [["Zr", "1a", 0, 0, 0], ["Te", "1b", "1/3", "2/3", 0.2857], ["Se", "1c", "2/3", "1/3", 0.7734]], "relaxed_in": "r²SCAN+rVV10", "starting_structure": "a calculated one, made by putting other elements into a structure from the Materials Project or the Crystallography Open Database and relaxing it with the learned potential PET-OMat"}}, "ground_state": {"method": "r²SCAN+rVV10", "program": "dft", "energy_above_hull_meV_per_atom": 3, "magnetic_order": "none"}, "notes_on_the_results": {"notes": ["Where the edges lie is less sure than the gap, since other valleys may come close.", "In HSE06, by the DFT code, at the same positions and without spin–orbit coupling or a dipole correction, the layer's gap is 0.38 eV, indirect by 0.61 eV. The crystal's gap in HSE06 is 0.17 eV.", "In the DFT code's r²SCAN+rVV10, with no dipole correction, the layer's gap is none, or under 0.05 eV, with spin–orbit coupling and 0.13 eV without. The coupling may have inverted the bands, which wasn't tested.", "The remaining notes are on the crystal's structure and ground state.", "The ground state's bands, in r²SCAN+rVV10, touch or overlap only slightly, and that functional can close a real gap.", "Spin–orbit coupling takes the ground state's density of states at the Fermi level from 0.06 to 0.12 per eV per atom."]}, "run_times": {"this_property": ["r²SCAN+rVV10 single point, 9 runs (3 atoms): from 6 s (64 k-points, cell with vacuum) to 38 s (1,960 k-points) on 4 vCPUs (AMD EPYC), summing to 2.6 min.", "r²SCAN+rVV10 single point (3 atoms, 1,960 k-points): 18 s on 16 vCPUs (AMD EPYC).", "r²SCAN+rVV10 relaxation in a fixed cell, 3 runs (3 atoms, 196 k-points, cell with vacuum): from 11 s (4 steps) to 16 s (6 steps) on 4 vCPUs (AMD EPYC), summing to 42 s.", "r²SCAN+rVV10 single point with band energies, 4 runs (3 atoms, 64 k-points, cell with vacuum): from 11 s (bands at 31 k-points) to 14 s (bands at 95 k-points) on 4 vCPUs (AMD EPYC), summing to 50 s.", "HSE06 single point with band energies, 4 runs (3 atoms): from 13 s (240 k-points, bands at 1 k-point) to 21 s (240 k-points, bands at 3 k-points) on 16 vCPUs (AMD EPYC), summing to 74 s.", "r²SCAN+rVV10+SOC single point with band energies (3 atoms, 98 k-points, bands at 10 k-points, cell with vacuum): 17 s on 4 vCPUs (AMD EPYC).", "Together these used 42 vCPU-minutes."]}}